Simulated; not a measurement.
{"formula": "Y4P3S", "space_group": "I4/mmm", "property": "electric field gradients and quadrupole couplings", "method": {"name": "r²SCAN", "program": "dft", "known_error": "In our tests on 74 crystals, 83 quadrupole couplings of various elements lay typically 10% from the measured ones, and within 25% four times in five, though small ones can be far off."}, "notes": ["The gradients are for atoms at rest. Vzz is the tensor's principal value of largest size. A coupling is the size of eQVzz/h, for the isotope's tabulated quadrupole moment Q (Stone, IAEA, INDC(NDS)-0833, 2021). A site's number counts its element's sites in the structure's order."], "caution": "Some of these results are doubtful; see the notes after them.", "values": {"sites": {"Y1": {"Vzz_1e21_V_per_m2": 6.27, "asymmetry": 0.07}, "Y2": {"Vzz_1e21_V_per_m2": 3.21, "asymmetry": 0.0}, "P1": {"Vzz_1e21_V_per_m2": -1.08, "asymmetry": 0.0}, "P2": {"Vzz_1e21_V_per_m2": 0.27, "asymmetry": 0.0}, "S": {"Vzz_1e21_V_per_m2": -0.02}}}, "structure": {"cell": {"a": 5.642, "c": 11.279}, "sites": [["Y", "4c", 0, 0.5, 0], ["Y", "4e", 0, 0, 0.2468], ["P", "2a", 0, 0, 0], ["P", "4d", 0, 0.5, 0.25], ["S", "2b", 0, 0, 0.5]], "relaxed_in": "r²SCAN", "starting_structure": "a calculated one from the Alexandria database"}, "ground_state": {"method": "r²SCAN", "program": "dft", "energy_above_hull_meV_per_atom": 0, "magnetic_order": "none"}, "notes_on_the_results": {"notes": ["At S, a coarser mesh of k-points changes the gradient by 57%.", "By Löwdin's projections, S's p orbital along the axis of Vzz holds 1.59 electrons, and the two across it 1.59 each on average. These counts move charge from anions to cations, so they compare only between sites with like neighbours, and to about 0.03 electron. In our tests an imbalance of under 0.2 electron followed the gradient poorly.", "At Y1, Y2, P1 and P2, a coarser mesh of k-points may change the gradient by up to a quarter, or by 0.04 × 10²¹ V/m² where it is small.", "At S the asymmetry comes out as 0.00, with Vzz along c (towards a neighbouring Y), and 33S's coupling and highest NQR line as 0.027 and 0.014 MHz. Only Vzz is given as a value, and it shows only that the gradient is near zero, since in a metal so small a one may be mostly the k-mesh's noise."]}, "run_times": {"this_property": ["r²SCAN single point with electric field gradients (8 atoms, 2,304 k-points): 8 s on 16 vCPUs (AMD EPYC).", "r²SCAN single point with electric field gradients (8 atoms, 1,024 k-points): 13 s on 4 vCPUs (AMD EPYC).", "r²SCAN single point (8 atoms, 600 k-points): 17 s on 4 vCPUs (AMD EPYC).", "Together these used 4.1 vCPU-minutes."]}}